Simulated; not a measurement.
{"formula": "KPbCuBr5", "space_group": "C2/c", "property": "magnetic ordering temperature, exchange couplings and magnons", "method": {"name": "r²SCAN+U+rVV10 (U = 3 eV on Cu) fit to collinear orders' energies, with a classical Monte Carlo", "program": "The DFT code and UppASD 6.0.2", "known_error": "Our tests had too few crystals with such spins to give its error."}, "notes": ["The couplings are from the energies of collinear orders, with the relaxed crystal held. 13 runs were made, in cells of up to 32 atoms. The k-meshes have 20 to 45 points.", "The Curie–Weiss temperature is much rougher than an ordering temperature, and can have the wrong sign where couplings compete.", "With the same couplings, quantum spins S would have mean-field and Curie–Weiss temperatures (S + 1)/S times as large as these classical ones.", "With a U the couplings and magnons may still be too strong. Classical spins order too low, which can hide that in the temperature.", "The values leave out spin–orbit coupling.", "The remaining notes are on the crystal's structure and ground state.", "In our tests on five chlorides and bromides, the gap in r²SCAN with a U was up to 1.5 eV too narrow.", "r²SCAN+U+rVV10 can choose the wrong magnetic order, or give one to a crystal that really has none.", "Where Cu is beyond divalent, the gap and the moments can be false: r²SCAN with a U gave both to LaCuO₃, whose films are paramagnetic metals (Wang et al., arXiv:2504.07369, 2025)."], "caution": "Some of these results are doubtful; see the notes after them.", "structure": {"cell": {"a": 8.818, "b": 13.031, "c": 10.365, "beta": 113.69}, "sites": [["K", "4e", 0, 0.3468, 0.25], ["Pb", "4a", 0, 0, 0], ["Cu", "4e", 0, 0.6758, 0.25], ["Br", "4e", 0, 0.1018, 0.25], ["Br", "8f", 0.1011, 0.2142, 0.6171], ["Br", "8f", 0.1478, 0.4413, 0.9369]], "relaxed_in": "r²SCAN+U+rVV10 (U = 3 eV on Cu)", "starting_structure": "a calculated one from the Alexandria database"}, "values": {"neel_temperature_K": null}, "ground_state": {"method": "r²SCAN+U+rVV10", "program": "dft", "energy_above_hull_meV_per_atom": 86, "magnetic_order": "antiferromagnetic"}, "notes_on_the_results": {"notes": ["The fit is too poor for any of the figures below to be given as a value. Such a misfit comes from couplings of more than two spins, from orbitals that are filled differently in different orders, or from longer couplings than could be fitted.", "They are fitted to E = −Σ J e·e over pairs of unit vectors, so a positive J favours parallel spins. There are 5 couplings, out to 8.8 Å, which take in those of longer bonds. Of the couplings, 4 are too small to tell from none, and taken as none. The fit misses the energies by 3.8 meV per spin, where those energies span 11 meV per spin. The spins are Cu 1.0 μB, by the orders' net moments.", "The chief couplings in meV, each with the first atom's number of such neighbours and how their spins lie: Cu–Cu −2.63 (2 at 6.92 Å, opposed).", "All of one atom's couplings add up to: Cu +5.26 meV. In such a sum each counts as positive where it favours this order. In the model, parallel spins lie 5.3 meV per spin above this order, with the structure held.", "In the model this order is stable against every small turn, so no spiral, canting or other order lies lower.", "In a classical Monte Carlo (UppASD) it orders at 0.64 K, against 20 K in mean field. Its couplings of over a twentieth of the strongest join the spins only into chains. The Monte Carlo's figure then rests on what little holds the order together, and on the shape of the sample that was simulated, so it isn't given as a value. Whether and where the real crystal orders would also depend on quantum fluctuations and on the anisotropy, which is left out. The Curie–Weiss temperature is −20 K for these classical spins.", "Magnons, by UppASD's linear spin-wave theory without anisotropy: their band is 11 meV wide, and long waves travel at 8.3 km/s in the fastest direction. The long waves' speed in the slowest direction couldn't be settled."]}, "run_times": {"this_property": ["r²SCAN+U+rVV10 single point, 13 runs (spin-polarised): from 27 s (16 atoms, 45 k-points) to 75 s (32 atoms, 20 k-points) on 16 vCPUs (Intel Xeon), summing to 9.5 min.", "UppASD, classical Heisenberg Monte Carlo temperature scan with the model's ground state and spin waves (2 spins and 2 couplings per cell, supercells of some thousands of spins): 30 s on 16 vCPUs (AMD EPYC).", "Together these used 2.7 vCPU-hours."]}}